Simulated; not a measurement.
{"formula": "TlZnSbSe3", "space_group": "P2_1/m", "property": "relaxed structure and formation energy", "method": {"name": "r²SCAN+rVV10", "program": "our DFT code"}, "notes": ["The values with spin–orbit coupling rest on a further run, with no atom moved. All the others leave it out. In our tests on six compounds, our DFT code and VASP differed by 0.01 eV per atom on average in the coupling's effect on the formation energy.", "The hull is built from a list of measured and predicted phases of these elements, in the same method. Most of those were relaxed by a learned potential and then loosely by DFT, which in a few left the potential's cell as it was.", "Without spin–orbit coupling, which lowers free atoms of Tl, Pb, Bi and Po, the cohesive energy is too high.", "A label such as Se1 counts that element's sites, in the structure's order.", "Our list of phases has no other structure of this formula, so none was compared.", "Without spin–orbit coupling, a narrow gap in r²SCAN+rVV10 of a compound of Sb, Te, Hg or Tl can be too wide as well as too narrow.", "With spin–orbit coupling a gap in r²SCAN+rVV10 is usually too narrow, so it needn't be nearer the real one than the gap without."], "structure": {"cell": {"a": 8.933, "b": 4.094, "c": 9.462, "beta": 103.42}, "sites": [["Tl", "2e", 0.1882, 0.25, 0.2309], ["Zn", "2e", 0.0845, 0.25, 0.6055], ["Sb", "2e", 0.6659, 0.25, 0.1295], ["Se", "2e", 0.1157, 0.25, 0.8719], ["Se", "2e", 0.5641, 0.25, 0.8444], ["Se", "2e", 0.8024, 0.25, 0.4791]], "relaxed_in": "r²SCAN+rVV10", "before_relaxation": {"source": "a calculated one from the Alexandria database", "space_group": "P2_1/m", "cell": {"a": 9.18, "b": 4.134, "c": 9.676, "beta": 103.79}, "sites": [["Tl", "2e", 0.1846, 0.25, 0.224], ["Zn", "2e", 0.0845, 0.25, 0.6023], ["Sb", "2e", 0.662, 0.25, 0.1343], ["Se", "2e", 0.1228, 0.25, 0.867], ["Se", "2e", 0.5669, 0.25, 0.8512], ["Se", "2e", 0.8044, 0.25, 0.4825]]}}, "values": {"formation_energy_eV_per_atom": -0.486, "energy_above_hull_meV_per_atom": 49, "cohesive_energy_eV_per_atom": 2.98, "band_gap_eV": 1.1, "gap_is_direct": false, "least_direct_gap_eV": 1.13, "density_g_per_cm3": 6.2, "volume_Å3_per_atom": 28.05, "magnetic_order": "none", "formation_energy_with_spin_orbit_eV_per_atom": -0.458, "band_gap_with_spin_orbit_eV": 0.99, "least_direct_gap_with_spin_orbit_eV": 1.01, "dimensions_of_bonding": 3, "is_polar": false, "nearest_neighbours_Å": {"Zn–Se": 2.47, "Sb–Se": 2.64, "Tl–Se": 3.21}, "neighbours": {"Tl": "7 Se at 3.21 to 3.41 Å", "Zn": "4 Se (1 at 2.47, 2 at 2.50 and 1 at 2.53 Å) and 2 Zn at 3.01 Å [ZnSe₄ tetrahedron]", "Sb": "6 Se at 2.64 to 3.25 Å", "Se1": "1 Zn at 2.47 Å, 2 Sb at 2.83 Å and 3 Tl (1 at 3.31 and 2 at 3.36 Å)", "Se2": "3 Sb (1 at 2.64 and 2 at 2.95 Å) and 2 Tl at 3.21 Å", "Se3": "3 Zn (2 at 2.50 and 1 at 2.53 Å), 1 Sb at 3.25 Å and 2 Tl at 3.41 Å"}, "shortest_distances_of_other_pairs_Å": {"Zn–Sb": 3.59, "Tl–Zn": 3.78, "Sb–Sb": 3.95}, "lowest_mixture_of_other_formulas": [{"formula": "TlSbSe2", "space_group": "P2_1/m", "share_of_atoms": 0.667, "formation_energy_eV_per_atom": -0.389, "structure_is_from": "the Materials Project"}, {"formula": "ZnSe", "space_group": "F-43m", "share_of_atoms": 0.333, "formation_energy_eV_per_atom": -0.828, "structure_is_from": "the Materials Project"}], "energy_above_that_mixture_meV_per_atom": 49}, "notes_on_the_results": {"notes": ["DFT reaches this structure both by itself and after a learned potential has taken the relaxation's first steps. No distortion of lower symmetry was looked for, except any that an order of spins or orbitals brings, so the crystal may be unstable against one.", "Through its 7 Se, Tl shares faces with 2 Tl, edges with 2 Tl, 3 Zn and 4 Sb, and corners with 3 Zn and 6 Sb. Through its 4 Se, Zn shares edges with 3 Tl, 2 Zn and 2 Sb, and corners with 3 Tl, 2 Zn (Zn–Se–Zn 110°) and 1 Sb. Through its 6 Se, Sb shares edges with 4 Tl, 2 Zn and 4 Sb, and corners with 6 Tl and 1 Zn.", "The formation energy is relative to hcp Tl, hcp Zn, rhombohedral Sb and trigonal Se.", "No moments survive from a start with parallel spins.", "The band gap is indirect, from a point near k = (0.13, 0, −0.29) to a point near k = (0.14, 0, −0.11). At their nearest, the two edges' k-points lie 0.12 Å⁻¹ apart. The least direct gap lies at a point near k = (0.13, 0, −0.2). Here k is in the reciprocal axes of the conventional cell."], "on_the_method": {"known_error": "On compounds with a large volume per atom in our tests, it missed measured formation enthalpies by 0.06 eV per atom and volumes by 1.7% on average. Its competing phases and elements may have used any of our builds. Put on one zero, their energies agreed within 0.13 meV per atom in nine of ten, but about one magnetic run in fifty ended in another state."}}, "run_times": {"relaxation_and_ground_state": ["The learned potential PET-MAD, first guess at the structure, which DFT may not use (12 atoms): 16 s on 4 vCPUs (Intel Xeon).", "Our DFT code, r²SCAN+rVV10 single point, 3 runs (12 atoms, 24 k-points): from 13 s to 27 s (spin-polarised) on 4 vCPUs (Intel Xeon), summing to 64 s.", "Our DFT code, r²SCAN+rVV10 relaxation, 3 runs (12 atoms): from 17 s (120 k-points, 2 steps) to 31 s (24 k-points, 12 steps) on 16 vCPUs (Intel Xeon), summing to 69 s.", "Our DFT code, r²SCAN+rVV10 relaxation (12 atoms, 18 k-points, 7 steps): 25 s on 4 vCPUs (Intel Xeon).", "Our DFT code, r²SCAN+rVV10 single point with band energies, 2 runs (12 atoms, 30 k-points): 9 s (bands at 33 k-points) and 21 s (bands at 84 k-points) on 16 vCPUs (Intel Xeon).", "Our DFT code, r²SCAN+rVV10 single point with band energies, 2 runs (12 atoms, 30 k-points): 17 s (bands at 11 k-points) and 24 s (bands at 19 k-points) on 4 vCPUs (Intel Xeon).", "Our DFT code, r²SCAN+rVV10+SOC single point with band energies, 2 runs (12 atoms, 24 k-points): 20 s (with a search for the band edges over many further k-points) and 21 s (bands at 16 k-points) on 16 vCPUs (Intel Xeon).", "Together these used 47 vCPU-minutes."]}}